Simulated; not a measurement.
{"formula": "Ca4Ta2O9", "space_group": "P6_3/m", "property": "spin–orbit splittings at the band edges", "method": {"name": "r²SCAN with spin–orbit coupling", "program": "dft", "known_error": "In our tests on 11 semiconductors with no atom heavier than tellurium, r²SCAN's split-off energies were typically 5% under the measured ones (in Carrier and Wei, arXiv:cond-mat/0403409), while its gaps are usually too narrow, and its spin splittings have had only one test against measurement (Sakano et al., arXiv:1205.3005)."}, "notes": ["The bands, and so the gap, were made self-consistent with spin–orbit coupling, with no atom moved.", "The crystal has an inversion, which with time reversal keeps every level twofold, so no band's spins are split.", "The remaining notes are on the crystal's structure and ground state.", "In a wide-gap oxide of Ti, V, Nb, Ta, Mo or W, the gap in r²SCAN is typically 0 to 15% below the measured edge of absorption, by our tests."], "caution": "The crystal's structure or ground state is in some doubt; see the notes after the results.", "values": {"r²SCAN_gap_without_the_coupling_eV": 5.07, "r²SCAN_gap_with_the_coupling_eV": 5.03, "valence_top_at": "M", "conduction_bottom_at": "Γ", "valence_spin_splitting_meV": 0, "valence_spin_splitting_coefficient_α_eV_Å": 0, "conduction_spin_splitting_meV": 0, "conduction_spin_splitting_coefficient_α_eV_Å": 0}, "structure": {"cell": {"a": 5.655, "c": 15.022}, "sites": [["Ca", "2a", 0, 0, 0.25], ["Ca", "2b", 0, 0, 0], ["Ca", "4f", "1/3", "2/3", 0.1424], ["Ta", "4f", "1/3", "2/3", 0.6499], ["O", "6h", 0.428, 0.0329, 0.25], ["O", "12i", 0.057, 0.3437, 0.598]], "relaxed_in": "r²SCAN", "starting_structure": "a calculated one from the Alexandria database"}, "ground_state": {"method": "r²SCAN", "program": "dft", "energy_above_hull_meV_per_atom": 34, "magnetic_order": "none"}, "notes_on_the_results": {"notes": ["Without the coupling, neither edge is a threefold level that lies clear of the other bands, so no split-off energy is given.", "The remaining notes are on the crystal's structure and ground state.", "The crystal's relaxation began in space group P-3 with 30 atoms in the primitive cell, and ended within 0.03 Å of the higher symmetry of space group P6_3/m.", "The crystal lies 34 meV per atom above another structure of this formula, one from the Materials Project in space group P2_1/c."]}, "run_times": {"this_property": ["r²SCAN+SOC single point with band energies (30 atoms, 32 k-points, with a search for the band edges over many further k-points): 31 s on 16 vCPUs (AMD EPYC)."]}}